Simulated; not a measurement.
{"material": "amorphous SiO₂/largely crystalline HfO₂ with an oxide layer of 50% Ce and 50% Gd, at 10.9×10¹⁴ cations/cm²", "family": "thinner and thicker dipole layers between amorphous silica and largely crystalline hafnia", "design": {"dopant": "Ce", "codopant": "Gd", "share": 50, "cations": 12}, "added_cations_1e14_per_cm2": {"Ce": 5.44, "Gd": 5.44}, "method": "Learned potentials made this structure. NEP89 quenched the two films, and PET-MAD relaxed them, and then, with every mass set to 25 u, melted the middle of the stack at 5000 K, held it at 3200 K for 4.5 ps, cooled it to 1400 K in 9 ps and then to 100 K, and relaxed it. r²SCAN in VASP at 420 eV (PAW, Γ point, dipole correction) then relaxed it for up to 12 steps, towards 0.12 eV/Å. Atoms tagged 0 stayed where the potentials put them, and those tagged 2 moved as one body. A threshold shift is the vacuum step of a blank, which is the same stack with a layer of HfO₂, less this stack's. The learned potential is poor for open 4f shells, so it melted Y in place of Gd, and only the DFT relaxation tells the two apart. There Gd is trivalent, with its 4f electrons held in the core, so their levels are left out of the gap. Our DFT code has no PAW file of Eu, Gd or Yb with 4f in the core, so VASP calculated these cells. The undoped ones are our DFT code's. The blank's layer has as many cations as this one. What HSE06 adds to the blank is taken from a blank with eight. No cell was tested for whether bonds still join the silica to the hafnia.", "check_against_measurements": "At this dose the method failed its check. With La, Al and Y, mean shifts from the blank were 0.37 V off, where predicting no shift gives 0.29, though the three came out in the measured order. From the stack with no layer, which wasn't the check's zero, they were 0.20 V off. The measured values were interpolated or scaled from other doses, and the other elements and quantities are unchecked at this one. No measured shift was compared for Ce. Measured with Gd alone, in other stacks: about −0.35 V from a cap of unknown dose, though +0.11 V without the gate's silicon overlayer (Caraveo-Frescas et al., Applied Physics Letters, 2012).", "limits": "There is no silicon channel, gate metal or fixed charge, and the layer was put at the interface by hand. The potentials have no explicit long-range electrostatics. PET-MAD's energies favour large dipoles more than r²SCAN's do, so it probably exaggerates differences between layers. The slab's free faces can set its gap. The melt's height is fixed by an assumed volume for each oxide, which the added thickness mostly repeats.", "note": "This is one small glass. Its step scatters from glass to glass by 0.6 to 1.2 V, depending on the layer, so only the mean of many is a prediction. A state's shares are of its weight inside VASP's PAW spheres, and another division would give other shares.", "zero_of_the_shifts": "The blank only adds HfO₂ to HfO₂, which should shift nothing, yet its vacuum step lies 0.41 ± 0.05 V from that of the stack with no layer, for an unknown cause. So the zero of these shifts is unsure by about that much, and those from the blank were mostly more negative than the measured ones.", "threshold_shift_of_all_cells_V": {"mean": -0.702, "standard_error": 0.07, "cells": 125, "mean_from_the_stack_with_no_layer": -0.285}, "r2SCAN": {"vacuum_step_hafnia_less_silica_eV": -0.855, "slab_gap_eV": 1.037, "highest_filled_state_shares": {"O": 0.95, "Si": 0.0, "Hf": 0.05, "Gd": 0.0, "Ce": 0.0}, "lowest_empty_state_shares": {"O": 0.02, "Si": 0.0, "Hf": 0.0, "Gd": 0.0, "Ce": 0.98}, "threshold_shift_V": -1.0, "largest_force_left_eV_per_angstrom": 0.199, "dopants": {"Ce": {"effective_coordination_number": 5.39, "oxygen_bond_angstrom": 2.257, "share_of_its_oxygens_on_Si": 0.39, "share_of_its_oxygens_on_Hf": 0.43}, "Gd": {"effective_coordination_number": 4.95, "oxygen_bond_angstrom": 2.272, "share_of_its_oxygens_on_Si": 0.63, "share_of_its_oxygens_on_Hf": 0.22}}, "Si_O_Si_bridges": 38, "oxygens_on_one_Si": 20, "O_O_bonds": 0}, "structure_from_the_learned_potentials": {"cell_angstrom": [10.5, 10.5, 31.0], "elements": "O O Si O O Si O Si Si O O O Si O O O O O O O O O O Si O O O O O Si Si O Si Si O O O O Si O O O O Si Si O Si Si Si O O Si Si O Si O O O Si O O O Si O Si O O Si O O O Si O O Hf O O O Hf O Hf O O O O O O Hf O O Hf O O O O O Hf O Hf O Hf O Hf O Hf Hf O Hf Hf Hf O Hf O O Hf O O Hf O Hf O Hf O O O O O O O O Hf Hf O Hf O O O O Hf O Hf O O O Gd Gd O Ce O O O O Gd Gd O O O O O O O O Ce O O O O Ce O Ce O Gd Gd O O Ce Ce", "tags": "101110010000011110111100011001100101111000100010100000101101001000011010121221211211122112111121122211222212222121212122112212211112111222211212111111111111111111111111111111111", "positions_angstrom": [[6.583, 6.874, 11.494], [4.267, 9.809, 8.973], [0.506, 3.063, 12.473], [0.707, 9.847, 16.104], [2.483, 1.109, 14.415], [1.011, 0.326, 6.925], [6.202, 9.382, 7.052], [7.215, 2.547, 13.757], [4.406, 6.244, 7.394], [1.91, 1.123, 5.824], [3.037, 5.492, 7.785], [6.726, 3.792, 5.364], [10.164, 8.204, 6.813], [0.916, 7.091, 10.488], [2.765, 0.507, 17.285], [0.678, 3.245, 14.138], [10.461, 1.592, 12.106], [7.624, 4.59, 7.783], [2.346, 9.274, 10.591], [10.5, 0.574, 18.203], [2.058, 3.112, 12.018], [2.789, 1.306, 10.139], [8.337, 10.475, 8.043], [10.288, 6.881, 9.354], [7.386, 8.302, 9.091], [2.071, 3.853, 9.558], [7.627, 9.248, 11.546], [5.408, 3.419, 7.646], [9.9, 5.67, 8.348], [1.043, 8.584, 11.273], [5.545, 7.272, 12.798], [10.489, 1.35, 7.631], [3.357, 1.663, 6.351], [2.803, 2.846, 10.62], [8.288, 2.269, 6.711], [4.336, 3.251, 10.921], [1.318, 8.474, 12.838], [8.841, 6.744, 13.379], [7.628, 7.896, 10.646], [9.252, 4.658, 5.861], [2.946, 2.609, 7.632], [0.332, 9.541, 6.2], [8.206, 3.618, 14.404], [2.288, 4.052, 7.96], [7.985, 3.82, 6.392], [8.599, 2.178, 9.347], [1.875, 2.48, 14.968], [4.647, 9.438, 7.431], [2.812, 10.323, 9.496], [0.233, 6.815, 6.178], [1.908, 10.267, 8.15], [6.268, 4.406, 8.636], [8.918, 1.454, 7.949], [4.84, 5.424, 6.028], [8.129, 7.438, 14.626], [10.433, 8.205, 8.427], [6.538, 7.761, 14.067], [6.613, 3.883, 10.106], [7.622, 9.087, 7.706], [8.9, 6.847, 10.407], [4.16, 0.255, 6.578], [5.475, 5.844, 8.603], [1.179, 0.577, 17.084], [4.175, 7.852, 7.184], [10.364, 5.351, 6.816], [8.543, 8.26, 6.653], [1.026, 4.237, 6.959], [5.871, 2.845, 11.164], [6.603, 3.501, 12.51], [4.233, 2.712, 5.434], [0.94, 2.09, 16.311], [5.255, 3.833, 6.05], [8.19, 7.828, 21.655], [6.76, 0.783, 25.575], [7.141, 2.482, 21.543], [6.763, 4.282, 25.585], [1.509, 0.781, 25.576], [0.447, 0.828, 21.942], [2.804, 9.523, 25.207], [8.366, 2.298, 19.742], [7.043, 6.075, 21.462], [9.53, 2.531, 23.816], [5.685, 9.532, 20.045], [5.724, 4.31, 21.882], [4.666, 9.989, 14.947], [9.201, 7.783, 25.628], [6.808, 6.029, 23.624], [7.003, 2.288, 18.167], [8.504, 9.608, 19.737], [6.805, 9.532, 23.618], [1.75, 6.001, 21.489], [7.954, 1.2, 13.16], [3.073, 6.113, 19.799], [0.383, 7.667, 21.944], [6.809, 2.539, 23.622], [8.974, 4.266, 18.01], [9.63, 4.302, 19.998], [1.557, 6.027, 23.624], [2.807, 2.526, 25.209], [6.761, 7.784, 25.577], [7.104, 9.549, 21.452], [5.751, 6.212, 19.853], [8.056, 9.529, 25.202], [4.277, 9.525, 23.816], [0.143, 0.78, 24.102], [8.057, 2.529, 25.206], [5.83, 2.34, 20.012], [8.057, 6.03, 25.209], [2.805, 6.024, 25.211], [0.142, 7.78, 24.103], [3.95, 7.777, 25.634], [4.392, 0.745, 20.339], [3.955, 4.275, 25.636], [10.076, 4.193, 11.882], [5.391, 7.777, 24.106], [8.218, 4.252, 21.47], [4.279, 6.027, 23.823], [9.81, 0.749, 20.209], [1.508, 7.776, 25.579], [0.146, 4.28, 24.106], [8.31, 1.668, 16.785], [1.865, 9.554, 21.58], [9.201, 0.777, 25.627], [9.528, 9.531, 23.81], [3.212, 9.614, 20.075], [3.949, 0.772, 25.629], [1.559, 2.536, 23.622], [2.947, 4.295, 21.642], [0.409, 4.336, 21.939], [5.672, 0.778, 21.983], [4.346, 7.857, 20.288], [5.396, 4.279, 24.11], [2.97, 0.859, 21.816], [1.807, 2.588, 21.481], [6.029, 4.003, 17.919], [4.281, 2.529, 23.822], [1.555, 9.528, 23.62], [9.204, 4.278, 25.629], [5.39, 0.777, 24.104], [10.094, 7.857, 18.111], [9.683, 7.832, 20.189], [1.512, 4.279, 25.584], [5.669, 7.733, 21.963], [9.529, 6.03, 23.82], [9.013, 9.53, 17.141], [8.286, 5.181, 12.15], [10.249, 9.529, 10.888], [5.055, 8.521, 16.701], [1.917, 5.487, 16.8], [3.82, 7.997, 18.27], [5.633, 0.939, 17.694], [2.926, 7.748, 21.755], [9.508, 3.306, 16.128], [4.363, 1.443, 16.014], [8.253, 0.755, 21.716], [5.942, 1.882, 14.491], [0.39, 2.629, 20.018], [7.013, 8.225, 17.521], [3.155, 3.382, 15.374], [0.485, 9.476, 20.178], [6.17, 1.279, 11.219], [0.445, 5.99, 19.869], [7.214, 5.991, 17.704], [3.019, 7.732, 15.724], [5.319, 6.333, 16.487], [3.233, 2.44, 19.849], [4.613, 6.106, 13.314], [4.427, 4.276, 19.955], [8.534, 8.912, 15.12], [6.153, 10.226, 13.219], [8.186, 6.324, 15.837], [2.244, 9.398, 14.488], [3.681, 5.619, 15.263], [4.882, 8.707, 12.411], [8.377, 6.149, 19.806], [8.904, 0.675, 11.052], [1.721, 7.102, 17.823]]}, "structure_after_r2SCAN": {"cell_angstrom": [10.5, 10.5, 31.0], "elements": "O O Si O O Si O Si Si O O O Si O O O O O O O O O O Si O O O O O Si Si O Si Si O O O O Si O O O O Si Si O Si Si Si O O Si Si O Si O O O Si O O O Si O Si O O Si O O O Si O O Hf O O O Hf O Hf O O O O O O Hf O O Hf O O O O O Hf O Hf O Hf O Hf O Hf Hf O Hf Hf Hf O Hf O O Hf O O Hf O Hf O Hf O O O O O O O O Hf Hf O Hf O O O O Hf O Hf O O O Gd Gd O Ce O O O O Gd Gd O O O O O O O O Ce O O O O Ce O Ce O Gd Gd O O Ce Ce", "tags": "101110010000011110111100011001100101111000100010100000101101001000011010121221211211122112111121122211222212222121212122112212211112111222211212111111111111111111111111111111111", "positions_angstrom": [[6.533, 6.882, 11.374], [4.267, 9.809, 8.973], [0.532, 3.13, 12.387], [0.573, 9.885, 15.825], [2.508, 1.15, 14.216], [1.011, 0.326, 6.925], [6.202, 9.382, 7.052], [7.236, 2.571, 13.696], [4.406, 6.244, 7.394], [1.91, 1.123, 5.824], [3.037, 5.492, 7.785], [6.726, 3.792, 5.364], [10.164, 8.204, 6.813], [0.946, 7.056, 10.455], [2.715, 0.32, 17.023], [0.708, 3.317, 14.046], [10.499, 1.652, 12.024], [7.624, 4.59, 7.783], [2.354, 9.253, 10.587], [10.496, 0.573, 18.004], [2.098, 3.161, 11.984], [2.763, 1.292, 10.148], [8.337, 10.475, 8.043], [10.288, 6.881, 9.354], [7.386, 8.302, 9.091], [2.036, 3.842, 9.543], [7.651, 9.241, 11.538], [5.408, 3.419, 7.646], [9.9, 5.67, 8.348], [1.056, 8.533, 11.241], [5.428, 7.278, 12.603], [10.489, 1.35, 7.631], [3.357, 1.663, 6.351], [2.805, 2.846, 10.579], [8.288, 2.269, 6.711], [4.343, 3.251, 10.81], [1.287, 8.39, 12.804], [8.77, 6.917, 13.209], [7.641, 7.892, 10.629], [9.252, 4.658, 5.861], [2.946, 2.609, 7.632], [0.332, 9.541, 6.2], [8.222, 3.706, 14.261], [2.288, 4.052, 7.96], [7.985, 3.82, 6.392], [8.599, 2.178, 9.347], [1.91, 2.497, 14.819], [4.647, 9.438, 7.431], [2.811, 10.313, 9.497], [0.233, 6.815, 6.178], [1.908, 10.267, 8.15], [6.268, 4.406, 8.636], [8.918, 1.454, 7.949], [4.84, 5.424, 6.028], [7.992, 7.534, 14.458], [10.433, 8.205, 8.427], [6.378, 7.656, 13.932], [6.637, 3.862, 10.093], [7.622, 9.087, 7.706], [8.916, 6.858, 10.392], [4.16, 0.255, 6.578], [5.475, 5.844, 8.603], [1.135, 0.535, 16.857], [4.175, 7.852, 7.184], [10.364, 5.351, 6.816], [8.543, 8.26, 6.653], [1.026, 4.237, 6.959], [5.858, 2.83, 11.126], [6.535, 3.5, 12.486], [4.233, 2.712, 5.434], [0.987, 2.076, 16.156], [5.255, 3.833, 6.05], [8.298, 7.866, 21.454], [6.895, 0.81, 25.339], [7.266, 2.494, 21.35], [6.898, 4.31, 25.349], [1.644, 0.808, 25.34], [0.584, 0.856, 21.713], [2.939, 9.551, 24.971], [8.46, 2.316, 19.541], [7.146, 6.104, 21.267], [9.665, 2.558, 23.58], [5.792, 9.539, 19.849], [5.833, 4.369, 21.676], [4.723, 10.015, 14.844], [9.336, 7.81, 25.392], [6.943, 6.057, 23.388], [7.054, 2.299, 18.035], [8.592, 9.63, 19.531], [6.94, 9.56, 23.382], [1.863, 6.032, 21.278], [8.012, 1.267, 13.073], [3.17, 6.13, 19.618], [0.496, 7.681, 21.721], [6.944, 2.567, 23.386], [9.048, 4.342, 17.857], [9.752, 4.331, 19.846], [1.692, 6.054, 23.388], [2.942, 2.554, 24.973], [6.896, 7.811, 25.341], [7.212, 9.578, 21.246], [5.862, 6.23, 19.644], [8.191, 9.557, 24.966], [4.412, 9.553, 23.58], [0.278, 0.808, 23.866], [8.192, 2.556, 24.97], [5.93, 2.417, 19.86], [8.192, 6.057, 24.973], [2.94, 6.052, 24.975], [0.277, 7.807, 23.867], [4.085, 7.804, 25.398], [4.532, 0.765, 20.089], [4.09, 4.302, 25.4], [10.105, 4.259, 11.791], [5.526, 7.804, 23.87], [8.319, 4.265, 21.269], [4.414, 6.055, 23.587], [9.907, 0.77, 20.019], [1.643, 7.804, 25.343], [0.281, 4.308, 23.87], [8.299, 1.72, 16.6], [1.991, 9.598, 21.351], [9.336, 0.805, 25.391], [9.663, 9.558, 23.574], [3.334, 9.642, 19.853], [4.084, 0.799, 25.393], [1.694, 2.564, 23.386], [3.038, 4.306, 21.425], [0.512, 4.374, 21.696], [5.808, 0.796, 21.748], [4.455, 7.889, 20.092], [5.531, 4.307, 23.874], [3.102, 0.89, 21.568], [1.933, 2.588, 21.249], [6.126, 4.002, 17.72], [4.416, 2.557, 23.586], [1.69, 9.555, 23.384], [9.34, 4.305, 25.394], [5.526, 0.805, 23.868], [10.167, 7.888, 17.923], [9.779, 7.861, 20.02], [1.647, 4.307, 25.348], [5.786, 7.752, 21.74], [9.664, 6.057, 23.584], [8.957, 9.53, 17.005], [8.259, 5.17, 12.138], [10.27, 9.49, 10.855], [5.1, 8.442, 16.498], [1.816, 5.5, 16.55], [3.886, 7.973, 18.097], [5.591, 0.973, 17.72], [3.032, 7.785, 21.53], [9.583, 3.354, 15.995], [4.376, 1.459, 15.957], [8.382, 0.774, 21.506], [6.016, 1.876, 14.477], [0.481, 2.641, 19.812], [7.028, 8.182, 17.448], [3.186, 3.376, 15.284], [0.583, 9.498, 19.974], [6.135, 1.261, 11.231], [0.548, 6.034, 19.656], [7.301, 5.987, 17.593], [3.037, 7.733, 15.602], [5.332, 6.289, 16.287], [3.333, 2.452, 19.61], [4.466, 6.105, 13.034], [4.527, 4.305, 19.776], [8.118, 9.1, 14.907], [6.221, 10.198, 13.192], [8.215, 6.48, 15.685], [2.281, 9.418, 14.362], [3.654, 5.61, 15.054], [4.86, 8.77, 12.29], [8.488, 6.175, 19.648], [8.949, 0.665, 11.026], [1.772, 7.083, 17.684]]}, "run_times": ["melt and quench of 2 cells with the learned potential PET-MAD, 64 runs (177 atoms): 2,506 to 5,642 s each on 4 vCPUs (AMD EPYC, Intel Xeon).", "r²SCAN relaxation in VASP, 128 runs (177 atoms): 2,319 to 20,330 s each on 16 vCPUs (AMD EPYC, Intel Xeon).", "HSE06 single point in VASP, 4 runs (177 atoms): 1,984 to 5,320 s each on 16 vCPUs (AMD EPYC)."]}